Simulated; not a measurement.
{"formula": "CaTiVIr2", "space_group": "I-4m2", "property": "Bader charges", "method": {"name": "r²SCAN, with Bader's analysis of the density", "program": "our DFT code", "known_error": "In our tests on over 100 crystals, our DFT code's and VASP's mean charges of an element differed by 0.01 e in the median, and by about 0.3 e at most, in perchlorates, where our DFT code's match a calculation with all the electrons."}, "notes": ["A Bader charge is not an oxidation state: in a salt it's usually smaller, and in an alloy it also counts how the atoms share the space.", "Our own script averages the atoms' charges, and gives any maximum of the density on a bond between two like atoms of a non-metal or metalloid to those atoms.", "Electrons between the atoms, as in an electride, count as an atom's unless the density has a maximum there.", "The values leave out spin–orbit coupling."], "values": {"mean_charges_e": {"Ca": 1.41, "Ti": 1.4, "V": 1.06, "Ir": -1.94}, "mean_basin_volumes_Å3": {"Ca": 13.3, "Ti": 10.5, "V": 11.7, "Ir": 29.0}}, "structure": {"cell": {"a": 4.23, "c": 10.442}, "sites": [["Ca", "2a", 0, 0, 0], ["Ti", "2c", 0, 0.5, 0.25], ["V", "2d", 0, 0.5, 0.75], ["Ir", "4e", 0, 0, 0.3761]], "relaxed_in": "r²SCAN", "starting_structure": "a calculated one from the Alexandria database"}, "ground_state": {"method": "r²SCAN", "program": "our DFT code", "energy_above_hull_meV_per_atom": 39, "magnetic_order": "none"}, "run_times": {"this_property": ["Our DFT code, r²SCAN single point with Bader charges (5 atoms, 972 k-points): 24 s on 4 vCPUs (AMD EPYC)."]}}